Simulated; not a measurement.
{"formula": "CuHg2AlTe4", "space_group": "Pmn2_1", "property": "surface energy and band edges", "of": {"face": "(0 1 0)", "termination": "Hg2Te2, with CuAlTe2 at 1.30 Å beneath it as cut"}, "method": {"name": "r²SCAN+rVV10 on a slab, with HSE06 for the band edges that are marked so", "program": "dft", "known_error": "In our tests on ten faces, ionisation energies were on average 0.4 eV off in HSE06 and 0.8 in r²SCAN, and up to 1.1 and 1.7 too low (MgO), and seven faces' affinities 0.3 and 0.4 eV off on average, and up to 0.9 and 1.2; the surface energy is untested."}, "notes": ["The cut breaks 6.3 Hg–Te (2.83 Å) bonds per nm², for the two new faces together.", "The slab is bare and stoichiometric. A learned potential (PET-OMat) chose its cut and starting positions, from which r²SCAN+rVV10 relaxed it, with its middle held. A reconstruction may have been missed.", "The remaining notes are on the crystal's structure and ground state.", "The ground state's two gaps alone don't show whether spin–orbit coupling has inverted the bands.", "r²SCAN+rVV10 puts Cu's and Ag's filled d levels too high, so such a compound's gap is typically 0.6 to 1.1 eV too narrow, and can close.", "With spin–orbit coupling a gap in r²SCAN+rVV10 is usually too narrow, unless the bands are inverted, so it needn't be nearer the real one than the gap without."], "caution": "Some of these results are doubtful; see the notes after them.", "structure": {"cell": {"a": 8.758, "b": 7.67, "c": 7.291}, "sites": [["Cu", "2a", 0, 0.1577, 0], ["Hg", "4b", 0.2475, 0.3282, 0.4918], ["Al", "2a", 0, 0.8324, 0.4999], ["Te", "2a", 0, 0.1446, 0.6475], ["Te", "2a", 0, 0.8524, 0.1398], ["Te", "4b", 0.244, 0.3191, 0.1053]], "relaxed_in": "r²SCAN+rVV10", "starting_structure": "a calculated one from the Alexandria database", "slab": {"atoms": 48, "thickness_A": 23.0, "surface_cell": {"a": 7.29, "b": 8.76, "gamma": 90.0}}}, "values": {"surface_energy_J_per_m2": 0.27, "ionisation_energy_eV": 4.9, "electron_affinity_eV": 4.39, "ionisation_energy_hse06_eV": 5.21, "electron_affinity_hse06_eV": 4.2, "gap_at_face_eV": 0.52, "tensile_surface_stress_averaged_over_directions_N_per_m": 0.2, "outer_atoms_move_out_from_slab_middle_A": {"Te": 0.24, "Hg": -0.67}}, "ground_state": {"method": "r²SCAN+rVV10", "program": "dft", "energy_above_hull_meV_per_atom": 7, "magnetic_order": "none"}, "notes_on_the_results": {"notes": ["The values leave out spin–orbit coupling, which takes the crystal's gap from 0.52 to 0.33 eV, and can move both band edges. If it inverts the bands, the real face may have states that cross the gap."]}, "run_times": {"this_property": ["The learned potential PET-OMat, first guess at the structure, which DFT may not use (16 atoms): 9 s on 4 vCPUs (AMD EPYC).", "The learned potential PET-OMat, screening and relaxations of candidate slabs, 3 runs (at most 128 atoms): from 40 s (1 face) to 8.5 min (13 faces) on 16 vCPUs (AMD EPYC), summing to 10 min.", "r²SCAN+rVV10 relaxation in a fixed cell, 3 runs (32 atoms, cell with vacuum, 5 steps): from 99 s (12 k-points) to 7.9 min (8 k-points) on 4 vCPUs, summing to 14 min.", "r²SCAN+rVV10 relaxation in a fixed cell, 5 runs (cell with vacuum): from 51 s (32 atoms, 12 k-points, 6 steps) to 95 s (48 atoms, 8 k-points, 6 steps) on 16 vCPUs (AMD EPYC), summing to 6.0 min.", "r²SCAN+rVV10 single point, 7 runs: from 38 s (16 atoms, 72 k-points) to 1.8 min (32 atoms, 12 k-points, cell with vacuum) on 4 vCPUs, summing to 7.4 min.", "r²SCAN+rVV10 single point, 9 runs (cell with vacuum): from 16 s (32 atoms, 6 k-points) to 75 s (48 atoms, 16 k-points) on 16 vCPUs, summing to 6.7 min.", "r²SCAN+rVV10 single point with band energies, 4 runs (48 atoms, cell with vacuum): from 1.7 min (12 k-points, bands at 14 k-points) to 2.5 min (16 k-points, bands at 20 k-points) on 16 vCPUs (AMD EPYC), summing to 7.8 min.", "r²SCAN+rVV10 single point with band energies, 2 runs (16 atoms, bands at 1 k-point): 30 s (36 k-points) and 35 s (54 k-points) on 4 vCPUs (AMD EPYC).", "HSE06 single point with band energies (16 atoms, 36 k-points, bands at 1 k-point): 33 s on 32 vCPUs (AMD EPYC).", "HSE06 single point (16 atoms, 36 k-points): 2.7 min on 32 vCPUs (AMD EPYC).", "HSE06 single point, 4 runs (32 atoms, cell with vacuum): from 98 s to 3.2 min (both of those: 6 k-points) on 16 vCPUs (AMD EPYC), summing to 9.8 min.", "Together these used 14 vCPU-hours.", "These runs were for 4 cuts of its faces together."]}}